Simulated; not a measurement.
{"fragment": "Hf(NH2)F", "formula": "HfH2NF", "face": "HfN(100)", "about": "Part of a network of reactions for the thermal atomic layer deposition of HfN on itself. The slab was cut from the crystal at rev-vdW-DF2's lattice (a = 4.529 Å), and is 6.9 Å thick, with its lowest 50% of atoms held and Hf and N outermost. In rev-vdW-DF2 it had the lowest surface energy of 6 endings with the film's own formula, of 6 low-index faces that aren't polar, each in its smallest cell. In rev-vdW-DF2's tests of this slab with Cl, CO and an adatom, a finer k-mesh than the energies' moved an energy of adsorption by up to 0.02 eV (1.1%), a wider cell (where the site was the same) by 0.01 eV (0.6%), and more held layers by 0.07 eV (3.0%), where the percentages are of those energies' mean size. Its low work function can bring the program's warning of density in the vacuum, but 7.5 Å more vacuum moved the energies of NH₃, NH₂ and Br by at most 0.001 eV (0.1% of their binding). Vibrations are taken on a rigid slab, so by the reduced mass the stretch of a bond to one of its N, other than H's, can be a quarter or more too low.", "method": "Plane-wave PAW DFT. rev-vdW-DF2 made the structures and vibrations, from starts that learned potentials proposed, and r²SCAN+rVV10, optB88-vdW and RPBE are single points on those structures. optB88-vdW is close kin to rev-vdW-DF2, so their agreement shows little, and RPBE has no dispersion, so it binds large fragments too weakly. A star marks what is adsorbed. Each fragment is alone in its cell on a clean face, where a film that grows is crowded and rough. Energies are electronic, with no zero-point energy unless they say so. The slab is Hf40N40, with its lowest 40 atoms held, in a cell of 1.03 nm² by 25 Å, with a dipole correction. Its k-mesh is 2×2 shifted for structures and 3×3 for energies, which are extrapolated from a Gaussian smearing of 0.2 eV. Each energy had a search for lower electronic states. rev-vdW-DF2's also tested for a magnet, and the other methods have spin only where it found one. Free molecules and solids were relaxed in rev-vdW-DF2 too, in cells and meshes of their own, and each method has one cutoff for them and the slab. Atoms count as bonded within 1.22 times the sum of their covalent radii plus 0.1 Å, and hollows of different stacking aren't told apart. Wavenumbers are with the slab held still, so by the reduced mass the stretch of a bond to one of its atoms is too low, by up to about half where that atom is much the lighter.", "search": "The learned potential PET-MAD relaxed 112 starts, which were made by docking it at random sites. It then tried 64 changes to the lowest. Another learned potential relaxed 144 more starts. DFT relaxed 4 of the proposed structures.", "known_errors": ["Against 9 binding energies of H, O and small molecules on Ru, Rh and Ir, derived from measurements, the mean absolute error was 0.33 eV (29% of the mean size) in rev-vdW-DF2, 0.49 (43%) in r²SCAN+rVV10, 0.33 (29%) in optB88-vdW and 0.29 (25%) in RPBE. In rev-vdW-DF2, all of them were too strong. RPBE's error is mostly that of NH₃ and two alkanes, which it binds too weakly or not at all. In rev-vdW-DF2, 7 differences between them of over 0.2 eV (0.61 on average) were 25% off, and 100% had the right sign. So rev-vdW-DF2 missed our pass mark (0.2 eV and 25%, with differences under 50% off and 85% right in sign). Trends between faces are barely tested. No measured case had a halogen, a precursor or a large ligand, or was on Mo or a compound.", "In all 26 whole reactions that were checked against tabulated enthalpies (of metal halides, carbonyls and RuO₄), all four methods put the way from the gaseous precursor to the film too far uphill, by a mean 1.6 to 1.9 eV a molecule (47% to 57% of the mean size). Their spread doesn't show this error, and how it's shared among the steps is unknown.", "A random 75 early fragments were searched again, about three times as hard and from another seed. In rev-vdW-DF2 that found a state over 0.1 eV lower (3% of a mean formation energy) in 6 of them, by at most 0.8 eV. The larger ones among them had had about 50 to 65 starts on PET-MAD, where later ones have 112."], "formation_energy_eV": {"reaction": "Hf(solid) + HF(g) + NH3(g) → Hf(NH2)F* + H2(g)", "rev-vdW-DF2": -3.31, "r²SCAN+rVV10": -3.67, "optB88-vdW": -3.59, "RPBE": -2.41, "range": "1.26 eV, 39% of their mean size (0.36 eV without RPBE)", "signs": "agree"}, "in_rev-vdW-DF2": {"bonded": "Hf to 4 Hf and 1 N; F to 1 Hf; N to 1 Hf", "bonds_to_the_slab_Å": {"Hf1–N(s)": [2.05], "Hf1–Hf(s)": [3.1, 3.12, 3.12, 3.13], "F2–Hf(s)": [2.26], "N3–Hf(s)": [2.35]}, "own_bonds_Å": {"Hf1–F2": 2.06, "Hf1–N3": 2.16, "N3–H4": 1.03, "N3–H5": 1.03}, "bader_charge_e": -0.29, "bader_charges_e": {"Hf1": 1.19, "F2": -0.8, "N3": -1.36, "H4": 0.34, "H5": 0.34}, "work_function_eV": {"clean": 2.87, "with_it": 2.81}, "d_band_centre_of_the_bonded_atoms_when_clean_eV": 1.44, "largest_move_of_a_slab_atom_Å": 0.13, "wavenumbers_cm-1": "68 91 126 142 163 239 295 417 436 483 588 624 1459 3325 3403", "poses_and_their_eV_above_it_on_the_structures_mesh": [["Hf to 4 Hf and 1 N; F to 1 Hf; N to 1 Hf", 0.0], ["Hf to 4 Hf and 1 N; N to 1 Hf", 0.29]], "structure_Å": "Hf1 0.00 0.00 2.02; F2 1.84 -0.92 2.18; N3 -1.92 0.95 2.31; H4 -2.69 0.41 2.72; H5 -1.95 1.89 2.73; Hf(s) 1.00 2.11 -0.06; Hf(s) 2.06 -1.03 -0.07; Hf(s) -2.12 1.06 -0.03; Hf(s) -1.08 -2.06 -0.06; N(s) -0.03 0.01 -0.03"}, "run_times": ["a search for a fragment's poses with the learned potential PET-MAD (85 atoms): 455 s on 16 vCPUs (Intel Xeon).", "relaxations with a learned potential, and not DFT (85 atoms): 24 s on one shared H100.", "rev-vdW-DF2 relaxation of a slab, 5 runs (80 to 85 atoms): 41 to 433 s each on 16 vCPUs (AMD EPYC, Intel Xeon).", "rev-vdW-DF2 single point on a slab, with a search for lower electronic states, 3 runs (80 to 85 atoms): 50 to 641 s each on 16 vCPUs (AMD EPYC, Intel Xeon).", "r²SCAN+rVV10 single point on a slab, with a search for lower electronic states, 2 runs (80 to 85 atoms): 185 to 288 s each on 16 vCPUs (AMD EPYC).", "optB88-vdW single point on a slab, with a search for lower electronic states, 2 runs (80 to 85 atoms): 68 to 72 s each on 16 vCPUs (AMD EPYC).", "RPBE single point on a slab, with a search for lower electronic states, 2 runs (80 to 85 atoms): 60 to 84 s each on 16 vCPUs (AMD EPYC).", "rev-vdW-DF2 force constants of an adsorbate by finite differences in the DFT code (85 atoms): 1,013 s on 16 vCPUs (Intel Xeon)."]}